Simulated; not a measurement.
{"material": "amorphous Ti₈₀Pb₂₀ oxide", "nominal_atomic_percent": {"O": 64.29, "Pb": 7.14, "Ti": 28.57}, "how_its_cells_were_made": "The learned potential PET-MAD-S 1.6 cooled 6 melts of about 98 atoms (starting temperature 3000 to 3600 K) at 66 to 80 K/ps, with its pressure corrected to DFT's, to 45% of their starting temperature, and then to 300 K in a few ps. VASP, in r²SCAN+rVV10 without spin, then relaxed each glass's atoms and volume at 0 K. Springs kept the hot anions from pairing. So fast a quench leaves more disorder than a real glass has, and the composition may really crystallise or unmix.", "cell": "Number 3 of 6. One cell's values scatter about the glass's.", "atoms_in_the_cell": {"O": 63, "Pb": 7, "Ti": 28}, "structure": {"method": "A learned potential's quench, last relaxed in r²SCAN+rVV10 by our DFT code.", "cubic_cell_side_angstrom": 10.74, "positions_angstrom": {"O": [[0.85, 3.47, 10.51], [5.96, 10.46, 6.17], [0.24, 0.98, 6.61], [1.73, 9.68, 6.06], [9.14, 8.95, 2.24], [7.52, 1.97, 3.12], [7.14, 10.23, 3.85], [9.4, 9.41, 6.87], [0.5, 8.63, 0.64], [6.59, 4.31, 8.11], [6.67, 9.06, 8.48], [3.72, 10.29, 4.34], [9.87, 1.25, 2.17], [5.86, 6.82, 7.23], [7.97, 5.57, 5.56], [1.17, 1.5, 4.4], [9.35, 4.75, 9.56], [8.56, 2.82, 0.64], [5.33, 4.92, 5.7], [5.41, 3.85, 2.2], [1.45, 4.27, 5.55], [9.96, 3.44, 6.99], [7.26, 8.29, 5.74], [10.35, 6.63, 6.68], [7.59, 8.26, 0.14], [9.58, 6.43, 1.09], [9.72, 7.77, 9.32], [3.98, 8.92, 7.64], [7.13, 5.3, 0.34], [0.54, 9.95, 8.53], [9.49, 10.52, 4.51], [3.27, 7.99, 3.08], [2.18, 3.8, 2.5], [3.36, 1.07, 6.74], [1.55, 2.11, 8.42], [1.92, 6.93, 5.14], [1.52, 7.52, 7.92], [1.23, 4.72, 8.26], [4.56, 6.27, 9.35], [4.89, 0.97, 1.72], [9.77, 3.3, 4.39], [4.06, 3.66, 8.45], [1.1, 9.4, 3.49], [9.64, 1.92, 9.09], [8.05, 4.62, 2.61], [4.64, 7.94, 5.28], [5.24, 9.43, 0.24], [3.41, 2.07, 10.62], [5.76, 0.75, 9.72], [4.96, 6.54, 1.41], [8.19, 0.83, 6.75], [4.97, 2.13, 4.44], [1.89, 6.49, 1.56], [2.86, 10.64, 9.34], [2.93, 4.76, 0.01], [8.71, 10.5, 9.52], [3.27, 5.97, 7.14], [7.84, 0.18, 0.97], [6.48, 6.6, 3.49], [0.37, 0.53, 0.11], [10.36, 4.19, 1.9], [2.78, 7.89, 10.15], [2.63, 9.94, 1.12]], "Pb": [[9.57, 5.9, 4.01], [3.24, 5.2, 4.15], [5.88, 3.14, 10.0], [7.54, 6.59, 8.96], [7.61, 3.35, 6.24], [5.46, 8.75, 2.64], [1.81, 1.49, 2.08]], "Ti": [[5.71, 2.14, 2.8], [3.59, 6.44, 0.25], [2.6, 3.24, 9.53], [1.83, 8.54, 2.06], [1.37, 4.7, 1.25], [1.36, 9.89, 10.28], [9.31, 1.13, 0.09], [10.58, 3.61, 8.81], [6.44, 6.48, 5.36], [0.59, 10.59, 4.93], [9.5, 0.36, 7.88], [9.08, 2.88, 2.69], [1.33, 5.89, 6.79], [8.9, 4.72, 0.61], [3.32, 7.44, 8.41], [1.96, 0.46, 7.69], [5.68, 8.76, 6.97], [2.94, 8.49, 4.89], [4.93, 5.08, 7.53], [6.89, 9.86, 10.14], [9.39, 8.08, 0.56], [4.52, 0.65, 5.43], [10.49, 8.15, 7.78], [6.35, 5.4, 2.05], [7.92, 10.04, 5.58], [0.33, 2.84, 5.62], [8.56, 10.57, 2.72], [4.3, 0.27, 10.7]]}}, "density": {"method": "The volume that VASP's r²SCAN+rVV10 gave after the learned potential's quench.", "known_error": "It was 4% from the measured density (root mean square) in 45 oxide glasses and dense films.", "g_per_cm3": 5.09}, "thermal_conductivity": {"method": "Calculated by the harmonic theory of Allen and Feldman, in r²SCAN+rVV10 without spin, by our plane-wave PAW DFT code. That relaxed the cell's atoms again at its volume, to 0.003 eV/Å, and found its force constants by perturbation theory, at 500 eV and Γ. They were interpolated to 4×4×4 wavevectors, with the long-ranged forces of the Born charges. A mode's diffusivity sums its couplings to the others by the heat flux, and we gave that sum's delta function a Gaussian's standard deviation of 1.1 meV, which is four spacings of the lower half of the modes. The modes have Bose–Einstein statistics, and the structure is frozen at every temperature. Anharmonicity, the long free paths of sound waves, any electrons' heat and a film's interfaces are left out.", "known_error": "It usually reads low, and it failed its check on films. For about 55 bulk oxide glasses at room temperature, it gave a median 0.8 of the measured value, and 0.65 to 1.1 for eight in ten. About a quarter of those were measured as diffusivities, which we multiplied by our own heat capacities. For 19 oxide and nitride films the median was 0.8 too, but that range was 0.5 to 1.6, and it predicted the changes between one laboratory's films no better than assuming none. In–Zn and In–Ga–Zn oxides read 0.45 to 0.75, and no oxide of Hf or Zr could be checked. Other temperatures are nearly unchecked, and the cold values can be much lower still, as Si₃N₄'s was at 100 K.", "at_300_k_w_per_m_k": 0.924, "along_x_y_and_z_at_300_k_w_per_m_k": [0.828, 0.915, 1.03], "by_temperature_w_per_m_k": {"100 K": 0.407, "150 K": 0.604, "200 K": 0.748, "250 K": 0.85, "300 K": 0.924, "400 K": 1.02, "500 K": 1.07, "600 K": 1.1}}, "dielectric_response": {"method": "Perturbation theory in r²SCAN+rVV10 by our DFT code, on a shifted 2×2×2 mesh, with the ions' part from the harmonic modes at Γ. One soft mode can dominate that part in a cell.", "known_error": "These weren't themselves checked against measurements. In 356 oxide cells both constants were a median 2% above those of a method in VASP, whose static constant erred by about 25% against measured oxides. That one was 1.6 to 1.8 times too high for five of nine films with much La or Zr, and only 0.4 to 0.6 of the four highest measured constants, those of Nb₂O₅, SrTa₂O₆, LaLuO₃ and a bismuth borate.", "electronic_dielectric_constant": 5.42, "static_dielectric_constant": 33.4, "mean_born_charges_e": {"O": -2.71, "Pb": 3.42, "Ti": 5.25}}, "run_times": ["r²SCAN+rVV10 relaxation, perturbation theory with a field and Allen–Feldman sums in our DFT code (98 atoms): 507 s on 16 vCPUs (AMD EPYC)."]}